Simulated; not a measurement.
{"formula": "ScMgRh5P2", "space_group": "P4/mmm", "property": "orbital make-up of the electronic states", "method": {"name": "r²SCAN, with Löwdin's projections of the states", "program": "our DFT code", "known_error": "In our tests on 61 crystals, our DFT code and VASP agreed within 0.05 eV on a centre and 1 point on a share nine times in ten, but another choice of orbitals often changes a share by 10 to 60% of itself, and typically moves a centre by 0.1 eV, or by 0.3 for an early metal's d and 0.7 for a metal's p."}, "notes": ["Our DFT code projects the states on free atoms' orbitals, made orthogonal by Löwdin's method, and our own script averages over energy, so counts and shares are approximate.", "A shell's centre is the mean energy of the middle 80% of its filled states, over all its element's atoms, and its marks are the means around their 10% and 90% points. Its count includes its share of the bonds, so a formally empty shell has one too.", "Energies are from the Fermi level, and states are counted down to −12 eV, or −17 for Sc 3d and P 3p. A shell may have gaps between its marks, so its centre is a mean and needn't be a level. Weight in a distant band can pull a mark far out, and the centre too.", "Densities of states are of both spins, and are converged to about 5%, except beside narrow peaks and in dips. Those at the Fermi level are averaged over about 0.1 eV, so beside a steep edge they take in its tail.", "The rest of the states lies in shells that aren't named, such as most elements' outer s, or in no orbital, as between the atoms. Most metals' empty p shells aren't projected on, so their neighbours' counts and shares take in part of that weight.", "The d shell of Sc is wide enough to take in part of the neighbours' states, so its weight in the filled states and at the Fermi level can be too high."], "values": {"filled_shells": {"Sc 3d": {"electrons_per_atom": 1.7, "centre_eV": -2.83, "lower_mark_eV": -7.0, "upper_mark_eV": -0.7}, "Rh 4d": {"electrons_per_atom": 8.4, "centre_eV": -2.73, "lower_mark_eV": -5.2, "upper_mark_eV": -0.8}, "P 3p": {"electrons_per_atom": 3.5, "centre_eV": -5.47, "lower_mark_eV": -8.0, "upper_mark_eV": -1.5}}, "states_at_the_fermi_level_per_eV_per_atom": 0.67, "mean_states_per_eV_per_atom_in_ranges_from_the_fermi_level": {"−1.5 to 0 eV": 0.9, "−0.3 to 0 eV": 0.75, "0 to 0.3 eV": 0.52, "0 to 1.5 eV": 0.42}, "shares_at_the_fermi_level_percent": {"Rh 4d": 71, "P 3p": 8, "Sc 3d": 4, "the rest": 17}, "states_at_the_fermi_level_per_eV_per_atom_of_its_element": {"Sc 3d": 0.25, "Rh 4d": 0.86, "P 3p": 0.23}}, "structure": {"cell": {"a": 4.012, "c": 8.184}, "sites": [["Sc", "1a", 0, 0, 0], ["Mg", "1b", 0, 0, 0.5], ["Rh", "1d", 0.5, 0.5, 0.5], ["Rh", "4i", 0, 0.5, 0.2644], ["P", "2h", 0.5, 0.5, 0.1365]], "relaxed_in": "r²SCAN", "starting_structure": "a calculated one from the Alexandria database"}, "ground_state": {"method": "r²SCAN", "program": "our DFT code", "energy_above_hull_meV_per_atom": 79, "magnetic_order": "none"}, "notes_on_the_results": {"notes": ["Within 1.5 eV of the Fermi level the density of states, per eV and atom and averaged over about 0.1 eV, is highest (1.29) at −0.80 eV. Within 1.5 eV of the Fermi level it is lowest (0.20) at +1.10 eV."]}, "run_times": {"this_property": ["Our DFT code, r²SCAN single point with density of states (9 atoms, 405 k-points, 2,048-point k-mesh for the density of states): 16 s on 16 vCPUs (AMD EPYC)."]}}